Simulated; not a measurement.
{"formula": "Na2Se", "space_group": "Fm-3m", "property": "relaxed structure and ground state", "method": {"name": "SCAN", "program": "VASP 6.6.1", "in_general": "The crystal is relaxed with density functional theory in VASP, a plane-wave PAW code, using SCAN, a meta-GGA functional, with spin. DFT starts from a learned potential's guess (PET-MAD or PET-OMat) where that lies near the starting structure, and from the starting structure too where the guess goes far. A few collinear magnetic orders are tried wherever a moment survives, and the relaxation keeps the starting symmetry unless such an order lowers it. All this is at 0 K, for perfectly ordered crystals, without zero-point energy, spin–orbit coupling, a Hubbard U or long-range dispersion forces. VASP gives the energies, forces and stresses, and our own optimiser moves the atoms and the cell, with the stress corrected for the finite cutoff."}, "structure": {"cell": {"a": 6.739}, "sites": [["Na", "8c", 0.25, 0.25, 0.25], ["Se", "4a", 0, 0, 0]], "relaxed_in": "SCAN", "starting_structure": "a measured one from the Crystallography Open Database", "before_relaxation": {"space_group": "Fm-3m", "cell": {"a": 6.809}, "sites": [["Na", "8c", 0.25, 0.25, 0.25], ["Se", "4a", 0, 0, 0]]}}, "values": {"volume_Å3_per_atom": 25.5, "density_g_per_cm3": 2.71, "formation_energy_eV_per_atom": -1.252, "band_gap_eV": 2.69, "least_direct_gap_eV": 2.69, "magnetic_order": "none"}, "measured": ["Measured at an unlisted temperature: a = 6.809 Å (Zintl et al., Zeitschrift für Elektrochemie und angewandte physikalische Chemie 40, 588, 1934; COD 1011378). Cells that old were often given in kX units, and so may be 0.2% too short. The relaxed volume is 3.0% smaller."], "notes_on_the_results": {"notes": ["Relaxed Na₂Se: space group Fm-3m, 3 atoms in the primitive cell, 25.50 Å³ per atom, 2.71 g/cm³", "Neighbours: Na has 4 Se at 2.92 Å [NaSe₄ tetrahedron]. Se has 8 Na at 2.92 Å [SeNa₈ cube]. The shortest Na–Na distance is 3.37 Å.", "Formation energy: −1.252 eV per atom, from bcc Na (space group Im-3m) and trigonal Se (space group P3_121).", "Magnetism: no moments survive from a start with parallel spins.", "Band gap (SCAN): 2.69 eV, direct, at Γ."]}, "run_times": {"this_calculation": ["VASP, SCAN single point, 2 runs (3 atoms): 23 s (4×4×4 k-mesh, spin-polarised, light settings) and 29 s (7×7×7 k-mesh) on 4 vCPUs (Intel Xeon).", "The learned potential PET-OMat, finite-difference Hessian to precondition DFT's relaxation (3 atoms): 7 s on 4 vCPUs (AMD EPYC).", "VASP, SCAN relaxation (3 atoms, 4×4×4 k-mesh, 3 steps): 57 s on 4 vCPUs (Intel Xeon).", "VASP, SCAN single point with band energies (3 atoms, 5×5×5 k-mesh, bands at 56 k-points): 76 s on 4 vCPUs (Intel Xeon).", "Together these used 13 vCPU-minutes."]}}